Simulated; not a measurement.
{"material": "amorphous SiO₂/largely crystalline HfO₂ with an oxide layer of 50% Ba and 50% Tl, at 10.9×10¹⁴ cations/cm²", "family": "thinner and thicker dipole layers between amorphous silica and largely crystalline hafnia", "design": {"dopant": "Tl", "codopant": "Ba", "share": 50, "cations": 12}, "added_cations_1e14_per_cm2": {"Ba": 5.44, "Tl": 5.44}, "method": "Learned potentials made this structure. NEP89 quenched the two films, and PET-MAD relaxed them, and then, with every mass set to 25 u, melted the middle of the stack at 5000 K, held it at 3200 K for 4.5 ps, cooled it to 1400 K in 9 ps and then to 100 K, and relaxed it. r²SCAN at 500 eV (PAW, Γ point, dipole correction) then relaxed it for up to 12 steps, towards 0.12 eV/Å. Atoms tagged 0 stayed where the potentials put them, and those tagged 2 moved as one body. The undoped stacks' and crystalline oxides' values were calculated beforehand in the DFT code, with the same PAW files. A threshold shift is the vacuum step of a blank, which is the same stack with a layer of HfO₂, less this stack's. The blank's layer has as many cations as this one. What HSE06 adds to the blank is taken from a blank with eight. No cell was tested for whether bonds still join the silica to the hafnia.", "check_against_measurements": "At this dose the method failed its check. With La, Al and Y, mean shifts from the blank were 0.37 V off, where predicting no shift gives 0.29, though the three came out in the measured order. From the stack with no layer, which wasn't the check's zero, they were 0.20 V off. The measured values were interpolated or scaled from other doses, and the other elements and quantities are unchecked at this one. No measured shift was compared for Ba. No measured shift was compared for Tl.", "limits": "There is no silicon channel, gate metal or fixed charge, and the layer was put at the interface by hand. The potentials have no explicit long-range electrostatics. PET-MAD's energies favour large dipoles more than r²SCAN's do, so it probably exaggerates differences between layers. The slab's free faces can set its gap. The melt's height is fixed by an assumed volume for each oxide, which the added thickness mostly repeats.", "note": "This is one small glass. Its step scatters from glass to glass by 0.6 to 1.2 V, depending on the layer, so only the mean of many is a prediction. A state's shares are as the DFT code divides it among the atoms, and another division would give other shares.", "zero_of_the_shifts": "The blank only adds HfO₂ to HfO₂, which should shift nothing, yet its vacuum step lies 0.41 ± 0.05 V from that of the stack with no layer, for an unknown cause. So the zero of these shifts is unsure by about that much, and those from the blank were mostly more negative than the measured ones.", "threshold_shift_of_all_cells_V": {"mean": -1.543, "standard_error": 0.081, "cells": 124, "mean_from_the_stack_with_no_layer": -1.138}, "r2SCAN": {"vacuum_step_hafnia_less_silica_eV": 0.543, "slab_gap_eV": 2.563, "highest_filled_state_shares": {"O": 0.54, "Si": 0.0, "Hf": 0.05, "Ba": 0.03, "Tl": 0.38}, "lowest_empty_state_shares": {"O": 0.35, "Si": 0.02, "Hf": 0.0, "Ba": 0.09, "Tl": 0.54}, "threshold_shift_V": -2.63, "largest_force_left_eV_per_angstrom": 0.605, "dopants": {"Ba": {"effective_coordination_number": 4.84, "oxygen_bond_angstrom": 2.662, "share_of_its_oxygens_on_Si": 0.48, "share_of_its_oxygens_on_Hf": 0.61}, "Tl": {"effective_coordination_number": 3.37, "oxygen_bond_angstrom": 2.57, "share_of_its_oxygens_on_Si": 0.5, "share_of_its_oxygens_on_Hf": 0.56}}, "Si_O_Si_bridges": 42, "oxygens_on_one_Si": 12, "O_O_bonds": 0}, "structure_from_the_learned_potentials": {"cell_angstrom": [10.5, 10.5, 31.0], "elements": "O O Si O Si O O O O O Si Si O O O O O O O Si O O Si O O O O O Si O O O O Si O Si O Si O O Si O O O Si O O O Si O Si Si Si Si Si O O O O O O O O O Si Si Si Si O Si O Si O O O Hf O O O O O O O Hf Hf O O O O O Hf Hf O O O O O O Hf Hf O O Hf O Hf O O Hf Hf O Hf Hf O O Hf O Hf O O Hf O O O O O O Hf O Hf O O Hf O O O Hf O Hf Hf O O Hf Hf O O Ba Tl Ba Tl O O Tl Tl O Tl Ba Ba Tl O Ba O O O Ba O", "tags": "111011001000011111000100110010101011101010011011010000000011000001111111212212121112222111212211112111111221122112221222212122221122111211222112111111111111111111111", "positions_angstrom": [[1.611, 3.514, 12.144], [10.115, 4.225, 9.446], [1.283, 0.718, 9.33], [2.556, 7.418, 8.783], [9.624, 0.446, 13.337], [6.068, 1.942, 15.823], [2.048, 0.667, 7.956], [3.734, 3.728, 6.023], [1.446, 9.7, 9.869], [0.396, 8.59, 7.739], [4.088, 7.032, 8.433], [5.14, 9.681, 6.904], [4.251, 5.845, 7.346], [8.891, 1.639, 14.138], [6.114, 0.564, 12.32], [9.064, 4.351, 12.021], [0.389, 7.45, 10.188], [0.728, 5.86, 12.274], [7.866, 5.01, 7.634], [4.957, 4.532, 6.707], [5.914, 10.472, 8.106], [8.28, 10.48, 9.229], [1.022, 4.642, 8.597], [4.654, 8.32, 7.643], [8.832, 2.242, 10.709], [6.614, 9.189, 10.472], [7.579, 8.41, 7.934], [7.849, 2.363, 8.373], [7.005, 7.012, 13.204], [9.134, 9.117, 5.862], [5.36, 4.118, 17.174], [1.551, 3.405, 7.685], [7.428, 4.284, 9.997], [1.189, 8.236, 9.087], [6.879, 8.636, 13.02], [9.737, 5.521, 12.906], [3.833, 8.107, 12.067], [7.139, 3.821, 8.453], [3.381, 5.549, 11.927], [9.204, 5.132, 5.491], [1.918, 4.974, 11.506], [6.347, 9.361, 5.829], [3.873, 10.435, 6.231], [1.988, 4.93, 9.866], [7.107, 9.842, 11.942], [7.524, 7.031, 5.748], [5.926, 6.325, 12.157], [0.462, 1.051, 12.522], [2.306, 0.413, 6.373], [1.994, 1.621, 10.468], [7.704, 5.474, 6.085], [7.001, 9.549, 8.929], [0.225, 5.644, 5.878], [2.143, 3.384, 6.143], [7.676, 8.526, 6.309], [5.615, 3.677, 7.924], [6.231, 4.824, 5.679], [2.024, 1.841, 5.639], [4.764, 6.686, 9.864], [10.366, 1.313, 8.882], [0.423, 7.21, 5.422], [0.58, 5.734, 7.472], [1.295, 9.807, 5.707], [1.266, 4.502, 5.314], [0.193, 8.676, 6.147], [4.474, 6.768, 11.492], [8.941, 3.861, 10.499], [8.831, 1.45, 9.289], [9.934, 5.032, 14.412], [5.713, 2.539, 17.309], [3.084, 1.456, 12.929], [1.797, 1.886, 12.1], [9.186, 6.852, 23.852], [4.368, 1.718, 17.871], [7.436, 9.604, 25.625], [5.689, 8.316, 25.245], [10.43, 2.968, 21.557], [2.19, 4.332, 23.662], [5.793, 10.453, 19.824], [3.94, 1.922, 25.684], [5.283, 6.976, 17.43], [8.951, 0.56, 19.854], [5.946, 5.431, 19.868], [9.192, 3.073, 25.25], [0.438, 0.488, 24.151], [5.694, 4.324, 23.665], [0.442, 1.922, 25.678], [7.877, 4.678, 16.75], [0.62, 0.47, 22.042], [2.109, 1.783, 19.833], [9.187, 8.316, 25.244], [6.605, 5.678, 18.042], [3.933, 9.606, 25.619], [7.437, 7.164, 25.672], [7.535, 0.338, 22.023], [0.021, 5.914, 17.242], [4.079, 5.415, 22.025], [7.434, 5.585, 22.078], [7.438, 5.733, 24.145], [9.31, 9.887, 21.462], [2.504, 4.536, 17.208], [2.125, 4.229, 20.474], [5.816, 4.318, 21.466], [9.703, 5.242, 19.701], [2.234, 6.097, 21.341], [3.935, 7.166, 25.671], [3.938, 4.361, 25.617], [1.752, 2.461, 21.608], [9.725, 7.353, 19.404], [0.434, 9.607, 25.616], [3.936, 5.735, 24.145], [4.048, 1.019, 19.821], [3.47, 0.659, 21.874], [7.442, 1.92, 25.686], [3.938, 0.488, 24.157], [0.44, 4.363, 25.613], [1.191, 4.695, 18.638], [5.692, 9.574, 23.667], [2.189, 6.854, 23.847], [5.692, 3.07, 25.252], [2.191, 1.602, 23.863], [8.47, 8.236, 20.755], [5.688, 6.848, 23.855], [0.433, 8.741, 20.73], [2.185, 9.578, 23.661], [9.19, 4.327, 23.662], [2.191, 3.074, 25.248], [5.691, 1.599, 23.87], [2.179, 9.54, 21.388], [5.204, 2.518, 20.697], [9.189, 1.602, 23.866], [7.44, 0.485, 24.158], [0.387, 5.802, 22.074], [8.001, 7.124, 18.277], [0.187, 3.169, 17.456], [2.187, 8.318, 25.241], [3.178, 7.87, 21.532], [7.164, 1.435, 20.286], [0.437, 5.737, 24.14], [7.442, 4.36, 25.62], [9.182, 9.577, 23.665], [9.196, 4.514, 21.502], [9.696, 4.449, 16.337], [0.438, 7.167, 25.667], [1.546, 6.568, 19.456], [6.854, 2.858, 13.596], [4.746, 1.618, 10.45], [5.908, 8.087, 21.317], [8.217, 0.862, 16.543], [8.662, 10.319, 12.102], [7.641, 3.225, 21.124], [5.87, 9.261, 17.519], [2.252, 8.22, 17.782], [8.65, 6.747, 12.859], [0.328, 0.473, 18.393], [4.1, 5.901, 15.678], [9.056, 7.859, 15.926], [4.393, 9.94, 13.804], [6.944, 2.191, 18.33], [2.43, 2.232, 16.314], [10.119, 9.701, 14.218], [3.004, 9.774, 19.545], [10.34, 8.576, 17.986], [1.148, 8.573, 12.263], [6.688, 6.543, 14.676]]}, "structure_after_r2SCAN": {"cell_angstrom": [10.5, 10.5, 31.0], "elements": "O O Si O Si O O O O O Si Si O O O O O O O Si O O Si O O O O O Si O O O O Si O Si O Si O O Si O O O Si O O O Si O Si Si Si Si Si O O O O O O O O O Si Si Si Si O Si O Si O O O Hf O O O O O O O Hf Hf O O O O O Hf Hf O O O O O O Hf Hf O O Hf O Hf O O Hf Hf O Hf Hf O O Hf O Hf O O Hf O O O O O O Hf O Hf O O Hf O O O Hf O Hf Hf O O Hf Hf O O Ba Tl Ba Tl O O Tl Tl O Tl Ba Ba Tl O Ba O O O Ba O", "tags": "111011001000011111000100110010101011101010011011010000000011000001111111212212121112222111212211112111111221122112221222212122221122111211222112111111111111111111111", "positions_angstrom": [[1.739, 3.516, 12.126], [10.134, 4.195, 9.425], [1.296, 0.711, 9.335], [2.556, 7.418, 8.783], [9.704, 0.541, 13.342], [5.838, 0.988, 15.398], [2.048, 0.667, 7.956], [3.734, 3.728, 6.023], [1.47, 9.696, 9.867], [0.396, 8.59, 7.739], [4.088, 7.032, 8.433], [5.14, 9.681, 6.904], [4.251, 5.845, 7.346], [9.065, 1.788, 14.16], [6.095, 0.435, 12.377], [9.181, 4.32, 11.969], [0.373, 7.458, 10.172], [0.888, 5.863, 12.205], [7.866, 5.01, 7.634], [4.957, 4.532, 6.707], [5.914, 10.472, 8.106], [8.3, 10.468, 9.176], [1.022, 4.642, 8.597], [4.654, 8.32, 7.643], [8.813, 2.218, 10.7], [6.672, 9.182, 10.483], [7.579, 8.41, 7.934], [7.849, 2.363, 8.373], [7.153, 6.883, 13.022], [9.134, 9.117, 5.862], [5.256, 3.271, 16.496], [1.551, 3.405, 7.685], [7.445, 4.281, 9.989], [1.189, 8.236, 9.087], [6.963, 8.522, 13.036], [9.874, 5.516, 12.782], [3.831, 7.992, 11.991], [7.139, 3.821, 8.453], [3.548, 5.414, 11.854], [9.204, 5.132, 5.491], [2.042, 4.951, 11.454], [6.347, 9.361, 5.829], [3.873, 10.435, 6.231], [2.038, 4.929, 9.818], [7.141, 9.776, 12.0], [7.524, 7.031, 5.748], [6.054, 6.298, 11.962], [0.423, 1.157, 12.388], [2.306, 0.413, 6.373], [2.065, 1.617, 10.435], [7.704, 5.474, 6.085], [7.001, 9.549, 8.929], [0.225, 5.644, 5.878], [2.143, 3.384, 6.143], [7.676, 8.526, 6.309], [5.615, 3.677, 7.924], [6.231, 4.824, 5.679], [2.024, 1.841, 5.639], [4.82, 6.644, 9.796], [10.38, 1.321, 8.9], [0.423, 7.21, 5.422], [0.58, 5.734, 7.472], [1.295, 9.807, 5.707], [1.266, 4.502, 5.314], [0.193, 8.676, 6.147], [4.557, 6.708, 11.423], [8.951, 3.83, 10.478], [8.834, 1.44, 9.283], [10.064, 5.06, 14.292], [5.431, 1.674, 16.834], [3.034, 1.347, 12.974], [1.84, 1.883, 12.064], [8.925, 5.974, 23.397], [4.067, 0.953, 17.406], [7.175, 8.726, 25.17], [5.428, 7.437, 24.79], [10.183, 2.094, 21.092], [1.93, 3.454, 23.207], [5.494, 9.596, 19.329], [3.679, 1.044, 25.229], [5.155, 6.08, 16.933], [8.676, -0.282, 19.424], [5.762, 4.476, 19.307], [8.932, 2.195, 24.795], [0.177, -0.39, 23.696], [5.433, 3.445, 23.21], [0.181, 1.044, 25.224], [7.768, 3.884, 16.063], [0.356, -0.396, 21.575], [1.875, 1.057, 19.352], [8.926, 7.438, 24.789], [6.493, 4.819, 17.534], [3.672, 8.728, 25.164], [7.176, 6.286, 25.217], [7.251, -0.563, 21.566], [-0.173, 5.118, 16.973], [3.863, 4.586, 21.558], [7.158, 4.72, 21.615], [7.177, 4.854, 23.69], [9.047, 9.013, 21.022], [2.25, 3.676, 16.814], [1.899, 3.426, 20.117], [5.566, 3.467, 20.979], [9.455, 4.341, 19.29], [1.98, 5.278, 20.955], [3.674, 6.288, 25.216], [3.677, 3.483, 25.162], [1.516, 1.648, 21.175], [9.585, 6.446, 19.042], [0.173, 8.729, 25.161], [3.676, 4.857, 23.69], [3.769, 0.188, 19.362], [3.182, -0.163, 21.401], [7.181, 1.042, 25.231], [3.678, -0.39, 23.702], [0.179, 3.484, 25.158], [0.946, 3.837, 18.285], [5.431, 8.696, 23.212], [1.928, 5.976, 23.392], [5.432, 2.192, 24.797], [1.93, 0.724, 23.408], [8.226, 7.372, 20.282], [5.427, 5.97, 23.4], [0.187, 7.768, 20.473], [1.925, 8.7, 23.206], [8.929, 3.449, 23.207], [1.93, 2.196, 24.793], [5.43, 0.721, 23.415], [1.91, 8.677, 20.984], [4.932, 1.64, 20.268], [8.928, 0.724, 23.411], [7.179, -0.393, 23.703], [0.111, 4.935, 21.632], [7.856, 6.279, 17.811], [-0.084, 2.404, 17.098], [1.926, 7.44, 24.786], [2.988, 7.052, 21.089], [6.881, 0.553, 19.868], [0.176, 4.859, 23.685], [7.182, 3.482, 25.165], [8.921, 8.699, 23.21], [8.925, 3.622, 21.073], [9.647, 3.719, 15.836], [0.178, 6.288, 25.212], [1.317, 5.744, 19.082], [6.686, 2.895, 13.883], [4.852, 1.563, 10.548], [5.678, 7.216, 20.913], [8.13, 0.252, 16.309], [8.66, 10.34, 12.231], [7.376, 2.377, 20.6], [5.98, 8.26, 17.157], [2.083, 7.4, 17.337], [8.812, 6.765, 12.617], [0.15, -0.309, 18.079], [3.678, 5.04, 15.372], [9.096, 7.318, 15.663], [4.612, 9.829, 13.998], [6.648, 1.407, 17.899], [2.028, 1.359, 15.867], [10.381, 9.872, 14.228], [2.617, 8.979, 19.107], [10.218, 7.792, 17.756], [1.239, 8.594, 12.272], [6.937, 6.148, 14.403]]}, "run_times": ["melt and quench of 2 cells with the learned potential PET-MAD, 64 runs (165 atoms): 3,746 to 5,618 s each on 4 vCPUs (AMD EPYC).", "r²SCAN relaxation, 124 runs (165 atoms): 135 to 843 s each on 16 vCPUs (AMD EPYC, Intel Xeon).", "HSE06 single point, 4 runs (165 atoms): 507 to 550 s each on 16 vCPUs (AMD EPYC)."]}